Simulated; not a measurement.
{"formula": "Ga2O3", "space_group": "C2/m", "property": "a dopant's or impurity's charge states, levels and formation energy", "of": {"defect": "interstitial K"}, "series": ["Guests between the atoms in Ga2O3 (C2/m)", "K between the atoms in different crystals"], "results": {"r²SCAN": {"method": {"name": "r²SCAN supercell at one k-point, searched from several starting structures in PBEsol, corrected for its size, and set against HSE06's band edges, with the energies of the states that are stable or nearly so from a larger supercell of 160 atoms", "program": "VASP 6.6.1 for the supercells and the alignment of the band edges, and our DFT code for the host's permittivities, gap in HSE06 and competing phases, with our own scripts for the search, the relaxations and the size correction", "known_error": "As it's run here, against 10 measured levels of interstitials (all in Si or Ge), this method was 0.08 eV off on average, or 7% of the gap (18% at worst), where guessing mid-gap is 27% off. Any that it didn't find in the gap (2) count as at its edge. That passed our mark. The tests of the method as it's run here weren't blind: the calculation, and our rules for which values count, were refined after results on those cases had been seen, though nothing was fitted to them. Formation energies were checked only for 8 interstitial 3d metals in Si, and were 0.43 eV (16%) from measured ones on average, and mostly too low.", "formation_energies": "They are VASP's, all lowered by 0.08 eV, which is our DFT code's difference from it on single points at a charge of +1, each with its own elements. That is because VASP's PAW files here are lighter."}, "values": {"host_band_gap_in_HSE06_eV": 4.2, "stable_charges": [1, 0], "transition_levels": [{"charges": "+1/0", "rests_on": "a hydrogen-like model with r²SCAN's band mass", "above_valence_band_eV": 4.17, "below_conduction_band_eV": 0.03, "kind": "shallow donor"}], "formation_energy_with_fermi_level_at_valence_band_top_eV": {"+1": 2.4, "0": 6.57}, "formation_energy_with_fermi_level_in_mid_gap_eV": 4.5, "growth_for_these_energies": {"favours_the_defect": "most", "chemical_potentials_from_elements_at_0_K_eV": {"K": -1.52}, "in_equilibrium_with": ["solid GaO from our own calculations", "solid KGa₁₁O₁₇ (structure by analogy)"]}}, "bader_charges": {"method": "Bader's partition of r²SCAN's density in our DFT code, on VASP's structures and spins, in units of e. They are usually much smaller than formal charges.", "by_the_cell's_charge": {"+1": {"guest": 0.77, "nearest_neighbours": [{"element": "O", "count": 4, "mean_charge": -1.32, "in_the_perfect_crystal": -1.33}]}}}, "second_code": {"method": "Our DFT code repeated the stable states in r²SCAN as single points on VASP's structures and spins, with its own PAW files and its own energies of the elements. It then searched each for a lower electronic state, with the spin free and the atoms held. The structures, the band edges, any change in a larger supercell and any hydrogen-like estimate are taken from the first calculation, so those aren't checked.", "formation_energy_from_the_elements_in_mid_gap": {"VASP_eV": 3.07, "dft_eV": 2.98, "difference_as_percent": -2.7}, "search_by_charge": {"+1": "It found no state more than 0.05 eV lower."}}}, "HSE06": {"method": {"name": "HSE06 supercell at one k-point, with the atoms relaxed from where r²SCAN left them after a search in PBEsol, and corrected for its size, with r²SCAN's changes of energy in a larger supercell of 160 atoms", "program": "Our DFT code, after the semilocal runs in VASP 6.6.1, with our own scripts for the search, the relaxations and the size correction", "known_error": "As it's run here, against 9 measured levels of interstitials (all in Si or Ge), this method was 0.13 eV off on average, or 12% of the gap (28% at worst), where guessing mid-gap is 26% off. Any that it didn't find in the gap (2) count as at its edge. That missed our pass mark, since it lacked over a fifth of the levels. It gave no value for 1 more. The tests of the method as it's run here weren't blind: the calculation, and our rules for which values count, were refined after results on those cases had been seen, though nothing was fitted to them."}, "values": {"host_band_gap_eV": 4.21, "stable_charges": [1, 0], "transition_levels": [{"charges": "+1/0", "rests_on": "a hydrogen-like model with r²SCAN's band mass", "above_valence_band_eV": 4.17, "below_conduction_band_eV": 0.03, "kind": "shallow donor"}]}}, "DD-RSH-CAM": {"method": {"name": "DD-RSH-CAM supercell at one k-point, with the atoms relaxed from where r²SCAN left them after a search in PBEsol, and corrected for its size, with r²SCAN's changes of energy in a larger supercell of 160 atoms", "program": "Our DFT code, after the semilocal runs in VASP 6.6.1, with our own scripts for the search, the relaxations and the size correction", "known_error": "As it's run here, against 9 measured levels of interstitials (all in Si or Ge), this method was 0.23 eV off on average, or 20% of the gap (54% at worst), and mostly too high, where guessing mid-gap is 26% off. Any that it didn't find in the gap (2) count as at its edge. That missed our pass mark, since it lacked over a fifth of the levels. It gave no value for 1 more. The tests of the method as it's run here weren't blind: the calculation, and our rules for which values count, were refined after results on those cases had been seen, though nothing was fitted to them."}, "values": {"host_band_gap_eV": 5.72, "stable_charges": [1, 0], "transition_levels": [{"charges": "+1/0", "rests_on": "a hydrogen-like model with r²SCAN's band mass", "above_valence_band_eV": 5.69, "below_conduction_band_eV": 0.03, "kind": "shallow donor"}]}}}, "agreement": "The functionals r²SCAN, HSE06 and DD-RSH-CAM agree that this defect can turn positive (a donor level), and that it is stable at a charge of +1 and 0. A level counts here however deep it is, and needn't dope the crystal. The one level that can be compared is (+1/0): r²SCAN, HSE06 and DD-RSH-CAM make it shallow by the same hydrogen-like model, and differ by under 1% of the gap. These results aren't independent: the hybrids start from r²SCAN's structures and spins, or from each other's, and try no other charge, and r²SCAN takes HSE06's band edges.", "formation_energy_from_the_elements_in_mid_gap": {"about": "The guest comes from its element at 0 K, and any atom that it replaces returns to its own, so no compound limits their chemical potentials. The Fermi level is in the middle of HSE06's gap, and each method has its own lowest charge there. The elements have r²SCAN's structures and magnetic orders in each method, but for weak moments and moves worth under 0.05 eV, and any change that r²SCAN found in a larger supercell is added in each. Unless it's noted otherwise, the r²SCAN and rev-vdW-DF2 values are VASP's, shifted by our DFT code's difference from it on single points in r²SCAN. The HSE06 value comes from the same code and supercells as its levels, with no dispersion forces. The rev-vdW-DF2 value comes from single points in VASP on r²SCAN's structures and spins, at each charge within 0.5 eV of the lowest in r²SCAN. HSE06's and rev-vdW-DF2's formation energies haven't been checked against measurements.", "r²SCAN": {"program": "VASP, shifted towards our DFT code", "charge": 1, "energy_eV": 2.98}, "HSE06": {"program": "our DFT code", "charge": 1, "energy_eV": 3.28, "by_charge_with_fermi_level_at_valence_band_top_eV": {"+1": 1.17}}, "rev-vdW-DF2": {"program": "VASP, shifted towards our DFT code", "charge": 1, "energy_eV": 2.89}, "agreement": {"on_the_sign": "they agree", "spread_eV": 0.39, "spread_as_percent_of_the_mean_size": 13}}, "explaining_quantities": {"about": "These are for the first supercell, and the charges that came out stable, except those whose energy is only an estimate. Each functional relaxes from the last one's structure, and stops once it's predicted to gain under 8 meV more (16 in r²SCAN, after its first step), so distances may be a few hundredths of an Å off its own minimum, or still the last one's. One k-point can split bonds that should be equal, by as much as 6% for a soft centre in a narrow gap, and so a splitting of that size doesn't show a real distortion. A guest's move off its site may be false too. Orbitals are Kohn–Sham ones at the supercell's one k-point, which misses the band edges, and count from that functional's own valence-band top with no correction for the cell's charge, so they aren't transition levels. The nearest atoms needn't all be bonded.", "host_band_edges_on_r²SCAN's_structure_with_the_mean_potentials_aligned": {"r²SCAN": {"valence_band_top_eV": 0.0, "conduction_band_bottom_eV": 3.0}, "HSE06": {"valence_band_top_eV": -0.86, "conduction_band_bottom_eV": 3.34}}, "host_static_permittivity_in_r²SCAN_principal_values": [10.1, 10.5, 12.4], "r²SCAN": {"moments_and_shares": "within VASP's atomic spheres", "by_charge": {"+1": {"nearest_atoms_Å": {"O": [2.16, 2.38, 2.38, 2.38]}, "largest_move_of_a_host_atom_Å": 1.44, "the_cell's_moment_μB": 0, "highest_filled_orbital": {"eV": 0.6, "percent_on_the_guest": 6}, "lowest_empty_orbital": {"eV": 3.91, "percent_on_the_guest": 1}}}}, "HSE06": {"moments_and_shares": "Hirshfeld's and Voronoi's, in our DFT code", "by_charge": {"+1": {"nearest_atoms_Å": {"O": [2.17, 2.38, 2.38, 2.38]}, "largest_move_of_a_host_atom_Å": 1.44, "the_cell's_moment_μB": 0, "highest_filled_orbital": {"eV": 0.55, "percent_on_the_guest": 3}, "lowest_empty_orbital": {"eV": 5.13, "percent_on_the_guest": 1}}}}, "DD-RSH-CAM": {"moments_and_shares": "Hirshfeld's and Voronoi's, in our DFT code", "by_charge": {"+1": {"nearest_atoms_Å": {"O": [2.17, 2.37, 2.4, 2.4]}, "largest_move_of_a_host_atom_Å": 1.46, "the_cell's_moment_μB": 0, "highest_filled_orbital": {"eV": 0.53, "percent_on_the_guest": 3}, "lowest_empty_orbital": {"eV": 6.7, "percent_on_the_guest": 1}}}}}, "structure": {"host": {"relaxed_in": "r²SCAN", "relaxed_by": "our DFT code", "cell": {"a": 12.256, "b": 3.04, "c": 5.809, "beta": 103.81}, "sites": [["Ga", "4i", 0.0905, 0, 0.2948], ["Ga", "4i", 0.3413, 0, 0.1856], ["O", "4i", 0.1642, 0, 0.6091], ["O", "4i", 0.1733, 0, 0.0635], ["O", "4i", 0.4963, 0, 0.7562]], "starting_structure": "a measured one from the Crystallography Open Database"}, "defect_in_r²SCAN": {"supercell_vectors_Å": [[7.517, 1.52, -5.638], [-6.128, 7.599, -0.002], [4.74, 7.599, 5.643]], "the_16_nearest_atoms_from_the_guest_by_charge_Å": {"+1": [["O", -1.75, -0.03, 1.27], ["O", 0.07, 0.0, -2.37], ["O", 1.82, 1.49, -0.34], ["O", 1.84, -1.48, -0.34], ["Ga", -1.8, 0.03, -2.17], ["Ga", 2.32, 0.0, -1.63], ["O", -2.26, -1.48, -1.17], ["O", -2.27, 1.5, -1.13], ["Ga", -1.32, 1.55, 2.22], ["Ga", 2.19, -1.48, 1.47], ["Ga", -1.33, -1.59, 2.22], ["Ga", 2.19, 1.57, 1.47], ["O", 0.71, -1.46, 2.61], ["O", 0.74, 1.47, 2.67], ["O", -0.79, 2.96, 0.94], ["O", -0.88, -3.03, 0.94]]}}}, "notes": {"on all the methods": ["Charges from +1 to −1 were calculated, in a supercell of 80 atoms whose images lie 9.5 Å apart. There, at one mean-value k-point, away from Γ, VASP relaxed 33 defect structures with PBEsol, and then, with r²SCAN, the best at each charge that the defect held. A relaxation stops, often at its first step in the second functional, once it is predicted to gain under 4 meV more in the first or 8 meV in the second (16 after its first step), and that gain is counted. One that runs out of steps may have up to 50 meV left. The size correction (after Kumagai and Oba) uses a static permittivity of 10.1 to 12.5 by axis. Of the structures in PBEsol, 12 began from random places, at a charge of +1. Where PBEsol left other forms near the best there, the lowest few were relaxed in r²SCAN too. That stage found no clearly lower state that is counted. Since the first supercell's size can decide between close structures, one more of them, at a charge of +1, was relaxed in r²SCAN in a larger one too. No clearly lower state came of that.", "Only its likeliest places and some random ones were calculated, so a lower one may have been missed.", "A guest that takes a host atom's site, and leaves that atom between the others, can count as this defect too, but the search often misses such forms. The values aren't compared with those of the two as separate defects, which may cost less.", "Only the nearest neighbours are listed, so longer bonds may be left out.", "Every value leaves out spin–orbit coupling, which in r²SCAN hardly changes the host's gap.", "The host was relaxed with its symmetry kept. On a coarser k-mesh that both codes took, VASP's gap with the supercell's PAW files differs from our DFT code's in HSE06 by −0.022 eV (−0.5%), and in DD-RSH-CAM by −0.020 eV (−0.4%).", "DD-RSH-CAM's share of exact exchange comes from the electronic permittivity in r²SCAN, and wasn't made self-consistent. Fitted to the screening in the random-phase approximation on r²SCAN's bands, its inverse range is 1.48 Å⁻¹.", "The search can still miss a lower structure. In 91 settled defects of a random sample, twelve further random starting structures at each charge that they held lowered the least energy at some Fermi level by over 0.1 eV in 11, in r²SCAN's first supercell. The median of those falls was 0.4 eV (17% of the gap), and the largest 1.9 eV. Counting unstable charges too, 27 of 424 states fell by over 0.1 eV. This record's values include no such further random structures.", "To scale any error here, 0.1 eV is 2.4% of this crystal's gap in HSE06. The tests and other runs of ours that the methods' notes cite mostly used earlier builds of the programs."], "on r²SCAN": ["Aligned by the mean electrostatic potential, HSE06's valence-band top lies 0.86 eV below r²SCAN's, and its conduction-band bottom 0.34 eV above r²SCAN's, whose gap is 3.00 eV with the supercell's settings. Unless it is said below, a deep level stays put while those edges move, so its depth changes by that edge's shift.", "With r²SCAN, VASP also relaxed the states that are stable or nearly so in a larger supercell, of 160 atoms whose images lie 12.2 Å apart, and corrected them likewise. That changed their energies by +0.28 eV at +1. The results include those changes, while the structures are the first cell's. Any other charge takes the change of the nearest one that was repeated. Counting from the valence-band top, the first cell alone gave (+1/0) shallow, about 0.03 eV from the conduction-band bottom by a hydrogen-like model. A still larger cell might move the formation energy by up to as much again, either way.", "The level (+1/0) is shallow: no deeper state of its electron was found by a search that began in PBEsol, and a hydrogen-like model with a calculated band mass of 0.26 free-electron masses binds it by roughly 0.03 eV.", "At a charge of +1, it has 4 O at 2.16 to 2.38 Å, and one Ga atom has moved 1.4 Å away from it.", "From its element at 0 K, whatever else that would form, it costs 1.52 eV less.", "O₂ is taken as no richer than at 1000 K and 1 bar, and all else is at 0 K.", "HSE06 often makes so wide a gap too narrow, by a few tenths of an eV or, in the widest, by over 2 eV, so levels may lie further from one edge or both than is given, and one just inside the true gap may be missed. The edges' error also passes into the formation energies of charged states, and of those with a shallow or localised carrier.", "The chemical potentials rest on energies at 0 K in r²SCAN, by our DFT code, of the elements, the host and any competing phases, each relaxed within its symmetry and searched for lower magnetic states in small cells. Those phases were picked from lists of known and predicted crystals by earlier calculations and learned potentials' estimates, so one may have been missed. Unmeasured cells that seem to be only the host with a little of the guest weren't counted.", "The potentials depend on a compound of which our lists have no measured structure. If it isn't really so stable, the defect would usually cost less."], "on HSE06": ["Our DFT code then relaxed the perfect cell and two of the defect's structures in HSE06, on the same lattice. The perfect cell's atoms moved by up to 0.02 Å, which gained 0.03 eV, and the defect's structures were given the same moves beforehand. The valence-band top and the gap of 4.21 eV are HSE06's by our DFT code for the crystal's own cell, whose atoms were relaxed likewise, but on a k-mesh and with its symmetry kept. That widened the gap by 0.01 eV.", "At each structure's end our DFT code searched for a lower electronic state, with the net spin free. The atoms were held in that search, so it can miss a state that is lower only once they have moved. For the states that count it found none more than 0.03 eV lower.", "With r²SCAN, VASP also relaxed the states that are stable or nearly so in a larger supercell, of 160 atoms whose images lie 12.2 Å apart, and corrected them likewise. That changed their energies by +0.28 eV at +1. HSE06 wasn't run in that cell, and its energies at those charges are given the same changes. Any other charge takes the change of the nearest one that was repeated.", "As the Fermi level rises through the gap, the defect's charge goes from +1 to 0. (+1/0) is shallow: no deeper state of its electron was found, and a hydrogen-like model with a calculated band mass of 0.26 free-electron masses binds it by roughly 0.03 eV. No negative state was found to be stable in the gap.", "Counting from the valence-band top, the study from r²SCAN's energies, in HSE06's gap of 4.20 eV on r²SCAN's structure, has (+1/0) shallow, about 0.03 eV from the conduction-band bottom by a hydrogen-like model.", "At a charge of +1, it has 4 O at 2.17 to 2.38 Å, and one Ga atom has moved 1.4 Å away from it.", "In HSE06 some of the charge is in a band at a charge of 0, so that state is left out.", "The defect's own relaxation in HSE06 gained 0.05 eV at +1.", "These further numbers aren't settled. A state at a charge of 0 isn't counted, since some of the charge is in a band. If it is counted, then by HSE06's own states, at +1 and 0, (+1/0) lies 0.64 eV inside the conduction band. The energy of so spread an electron depends on the cell. At its one k-point, the perfect crystal's lowest empty level lies 0.87 eV above the conduction-band bottom, and the electron gains up to 0.16 eV by exchange with itself.", "A shallow level's depth isn't the hybrid's own, since the model takes the mass and permittivity that the study in r²SCAN used. HSE06 often makes so wide a gap too narrow, by a few tenths of an eV or, in the widest, by over 2 eV, so levels may lie further from one edge or both than is given, and one just inside the true gap may be missed."], "on DD-RSH-CAM": ["Our DFT code then relaxed the perfect cell and two of the defect's structures in DD-RSH-CAM, on the same lattice. The perfect cell's atoms moved by up to 0.06 Å, which gained 0.18 eV, and the defect's structures were given the same moves beforehand. The valence-band top and the gap of 5.72 eV are DD-RSH-CAM's by our DFT code for the crystal's own cell, whose atoms were relaxed likewise, but on a k-mesh and with its symmetry kept. That widened the gap by 0.04 eV. DD-RSH-CAM's share of exact exchange falls from 100% at short range to 26% at long range, which is the inverse of the crystal's electronic permittivity, and is half way between at 0.3 Å.", "At each structure's end our DFT code searched for a lower electronic state, with the net spin free. The atoms were held in that search, so it can miss a state that is lower only once they have moved. For the states that count it found none more than 0.03 eV lower.", "With r²SCAN, VASP also relaxed the states that are stable or nearly so in a larger supercell, of 160 atoms whose images lie 12.2 Å apart, and corrected them likewise. That changed their energies by +0.28 eV at +1. DD-RSH-CAM wasn't run in that cell, and its energies at those charges are given the same changes. Any other charge takes the change of the nearest one that was repeated.", "As the Fermi level rises through the gap, the defect's charge goes from +1 to 0. (+1/0) is shallow: no deeper state of its electron was found, and a hydrogen-like model with a calculated band mass of 0.26 free-electron masses binds it by roughly 0.03 eV. No negative state was found to be stable in the gap.", "Counting from the valence-band top, the study from r²SCAN's energies, in HSE06's gap of 4.2 eV, has (+1/0) shallow, about 0.03 eV from the conduction-band bottom by a hydrogen-like model.", "At a charge of +1, it has 4 O at 2.17 to 2.40 Å, and one Ga atom has moved 1.5 Å away from it.", "In DD-RSH-CAM some of the charge is in a band at a charge of 0, so that state is left out.", "The defect's own relaxation in DD-RSH-CAM gained 0.19 eV at +1.", "These further numbers aren't settled. A state at a charge of 0 isn't counted, since some of the charge is in a band. If it is counted, then by DD-RSH-CAM's own states, at +1 and 0, (+1/0) lies 0.32 eV inside the conduction band. The energy of so spread an electron depends on the cell. At its one k-point, the perfect crystal's lowest empty level lies 0.91 eV above the conduction-band bottom, and the electron gains up to 0.50 eV by exchange with itself.", "A shallow level's depth isn't the hybrid's own, since the model takes the mass and permittivity that the study in r²SCAN used. In our tests on oxides of Zn, Cd or main-group metals, DD-RSH-CAM's gap was usually wider than the measured one, in nine of them by 0.7 eV on average. So this gap may be too wide, and levels may lie nearer one edge or both than is given."]}, "run_times": ["HSE06 single point, with a search for lower states, in our DFT code (80 atoms): 228 s on 8 vCPUs (AMD EPYC).", "HSE06 relaxation, with a search for lower states, in our DFT code (80 atoms): 163 s on 8 vCPUs (AMD EPYC).", "HSE06 band edges of the host in our DFT code (10 atoms): 18 s on 16 vCPUs (AMD EPYC).", "HSE06 relaxation of the host's own cell in our DFT code (10 atoms): 97 s on 8 vCPUs (Intel Xeon).", "HSE06 band edges of the host in our DFT code (10 atoms): 29 s on 8 vCPUs (AMD EPYC).", "HSE06 relaxation, with a search for lower states, in our DFT code, 2 runs (81 atoms): 15 to 21 s each on one H200.", "DD-RSH-CAM single point, with a search for lower states, in our DFT code (80 atoms): 378 s on 8 vCPUs (AMD EPYC).", "DD-RSH-CAM relaxation, with a search for lower states, in our DFT code (80 atoms): 300 s on 8 vCPUs (AMD EPYC).", "DD-RSH-CAM band edges of the host in our DFT code (10 atoms): 24 s on 16 vCPUs (AMD EPYC).", "DD-RSH-CAM relaxation of the host's own cell in our DFT code (10 atoms): 240 s on 8 vCPUs (Intel Xeon).", "DD-RSH-CAM band edges of the host in our DFT code (10 atoms): 210 s on 8 vCPUs (Intel Xeon).", "DD-RSH-CAM relaxation, with a search for lower states, in our DFT code, 2 runs (81 atoms): 25 to 32 s each on one H200.", "HSE06 single point of a reference in our DFT code (1 atoms): 16 s on 8 vCPUs (AMD EPYC).", "r²SCAN single point, with a search for lower states, in our DFT code, 2 runs (80 to 81 atoms): 48 to 55 s each on 8 vCPUs (AMD EPYC).", "r²SCAN single point of a reference in our DFT code (1 atoms): 4 s on 8 vCPUs (AMD EPYC)."]}